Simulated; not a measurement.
{"property": "XPS core-level shifts at a defect", "host": "wurtzite AlN", "formula": "AlN", "space_group": "P6_3mc", "defect": "an interstitial N next to an interstitial N", "symbol": "N_i–N_i(+2)", "charge": 2, "series": ["Core-level shifts of the host's atoms around native defects in wurtzite AlN"], "method": "Every value is calculated by DFT, and not measured, in the plane-wave PAW program VASP 6.6.1. The cell has 160 sites, on a lattice from r²SCAN in our DFT code, with one mean-value k-point, a cutoff of 410 eV and the PAW files Al_GW and N. The start is the lowest state of this charge in an earlier search of many sites, shapes and spins, in r²SCAN and HSE06. Its relaxation is in the meta-GGA r²SCAN, as a closed shell. That state's bonds, charges and core levels are used to choose at most three atoms, within 5.5 Å of the defect. On that structure, r²SCAN, the screened hybrid HSE06 and the GGA PBEsol give each one's binding energy as the difference of two total energies (ΔSCF), without and with a whole core hole. Its electron leaves the cell, the valence electrons relax, and the atoms and the other core electrons are held. The hole has no spin, and there is no spin–orbit coupling. Such an energy holds a constant of the PAW file, so only its shift is given, from a reference in the same supercell. Our own code aligns each cell with the perfect one by its far atoms' core levels, and takes out the potential of a charged defect's images, as Kumagai and Oba's point charges (Phys. Rev. B 89, 195205) in the crystal's calculated static permittivity. Bader charges are from critic2, with the smooth valence density summed in the whole density's basins, so they can differ from all-electron ones. The warm-ups start from neutral atoms' density, which in a charged cell draws a harmless warning from VASP's mixer (BRMIX).", "definitions": "A positive shift is to a higher binding energy. It's that between two peaks of one sample, with one Fermi level, in the limit of few defects. A defect that moves the Fermi level also moves all the peaks together, which isn't counted. A charged defect's own potential is counted, with no screening by free carriers or by a nearby defect of the other sign. The initial-state part is from the Kohn–Sham core level in the ground state, and the screening part is the rest, which is negative where the electrons screen the hole better than at the reference. The final state is the one that an SCF with a closed shell reached, and there are no satellites, widths or intensities. Few atoms lie beside a dilute defect, so a shift doesn't show that its peak could be seen. A small v is a vacancy.", "lab_check": "This method missed its lab check, whose mark was a mean miss of 25%. On 36 shifts of a host's atom with one or two known bonds changed, r²SCAN's mean miss was 0.63 eV, or 56% of the measured shifts' mean size (59% in HSE06 and 52% in PBEsol). Of the 34 that were measured at 0.3 eV or more, it gave 33 the right sign and 1 almost no shift, but it gave the smaller shift of Si–H in silicon the wrong sign. All are lines of O, C, Si, Ge or As, so no metal's line was checked, and none was measured at a lone defect in a bulk crystal. They are of the same bond at a surface, at an interface or in a film, where its strain, screening and charge differ. Our shift was too large in 13 of the 14 where our defect was charged (mostly O–H), and too small in 15 of the 22 where it was neutral. On 6 shifts between two forms of a guest, mostly in heavily doped or implanted samples, r²SCAN's mean miss was 2.55 eV (89%), with every sign right. Most of that miss is from two shifts in SiO₂ between forms of opposite charge, which it made about 2.5 times too large.", "known_error": "In our tests in r²SCAN, a cell about twice as large moved 35 shifts at 16 charged defects by a mean 0.02 eV (1.5% of their mean size) and at most 0.08, and 12 shifts at 6 neutral ones by a mean 0.04 eV (6%) and at most 0.15, at a deep defect in silicon. A cutoff of 600 eV with harder PAW files for the light elements moved 20 shifts by a mean 0.01 eV (0.7%). Like atoms' core levels in the perfect cells differ by up to 0.04 eV, and mostly by under 0.01, so a shift of under 0.1 eV means little. Searching 61 defects again, with three times the random moves, found a lower state at 7 of their 183 stable charges (4%).", "notes": ["In our tests on a few gas molecules, the frozen core of this PAW file for Al put two Al 2p shifts a mean 0.15 eV (12%) off all-electron ΔSCF's in PySCF."], "lines": [{"line": "N 1s", "atom": "N2", "which": "part of the defect itself, on no site of N's own or sharing one", "neighbours_in_r²SCAN": "2 N at 1.28 to 1.37 Å and 1 Al at 1.87 Å", "Bader_charge_in_r²SCAN_e": -0.4, "against": "the line of N in the perfect crystal", "shift_eV": {"r²SCAN": 5.72, "HSE06": 5.99, "PBEsol": 5.46}, "agreement_between_methods": "The three methods agree on the sign. They span 0.53 eV, or 9% of their mean size.", "parts_in_r²SCAN_eV": {"initial_state": 6.06, "screening": -0.34}, "alignment_and_images_included_in_r²SCAN_eV": 0.91, "reference_sites_in_r²SCAN": [{"neighbours": "4 Al at 1.89 to 1.90 Å", "Bader_charge_e": -2.4}]}, {"line": "Al 2p", "atom": "Al5", "which": "the Al whose bonds the defect changes most, or one of several such, which is on or near a site of its own, 1.8 Å from the nearest part of the defect", "neighbours_in_r²SCAN": "5 N at 1.79 to 2.32 Å and 2 Al at 2.60 to 2.61 Å", "Bader_charge_in_r²SCAN_e": 2.38, "against": "the line of Al in the perfect crystal", "shift_eV": {"r²SCAN": 1.35, "HSE06": 1.42, "PBEsol": 1.26}, "agreement_between_methods": "The three methods agree on the sign. They span 0.16 eV, or 12% of their mean size.", "parts_in_r²SCAN_eV": {"initial_state": 1.42, "screening": -0.07}, "alignment_and_images_included_in_r²SCAN_eV": 0.9, "reference_sites_in_r²SCAN": [{"neighbours": "4 N at 1.89 to 1.90 Å", "Bader_charge_e": 2.4}]}], "structure_in_r²SCAN": {"shape": "One N lies 0.93 Å from a 4-fold site of Al, with 2 N at 1.28 to 1.34 Å and 1 Al at 1.82 Å. One N lies 0.98 Å from a 4-fold site of N, with 2 N at 1.28 to 1.37 Å and 1 Al at 1.87 Å. Those two atoms are 1.28 Å apart. Of the host's other atoms, these have drawn together: Al–Al from 3.11 to 2.60 Å. Of the host's other atoms, these have drawn apart: N–Al from 1.89 to 2.99 Å and Al–N from 1.89 to 2.88 Å.", "largest_force_eV_per_Å": 0.02, "triplet_above_the_closed_shell_at_this_structure_and_k_point_eV": 2.46, "nearest_and_most_shifted_atoms": {"columns": "atom, x, y and z (Å from the defect's middle), Bader charge (e), and initial-state shift (eV; Al 2p and N 1s) from its own site in the perfect crystal, or for one of the defect's own atoms from its reference", "rows": ["N1 -0.048 0.025 -0.638 -0.42 +5.92", "N2 0.048 -0.024 0.638 -0.40 +6.06", "N3 -1.063 0.621 -1.287 -1.30 +3.30", "N4 1.193 -0.699 0.973 -1.36 +3.00", "Al5 1.500 -0.883 -0.950 +2.38 +1.42", "Al6 -1.176 0.686 1.855 +2.39 +1.25", "Al7 -2.546 -0.470 -0.696 +2.40 +1.13", "Al8 -0.885 2.458 -0.693 +2.40 +1.12", "N9 -2.487 -0.429 1.180 -2.37 +1.01", "N10 -0.886 2.382 1.183 -2.37 +1.01", "Al11 2.471 0.476 1.793 +2.40 +1.04", "N12 2.553 0.488 -1.403 -2.38 +0.90", "Al13 0.826 -2.400 1.790 +2.40 +1.04", "N14 0.855 -2.486 -1.404 -2.38 +0.92", "Al15 -0.822 0.472 -3.276 +2.40 +1.22", "N16 -0.817 0.471 3.640 -2.39 +1.18", "N17 0.766 -0.450 -3.717 -2.39 +1.26", "N18 3.836 -2.221 -1.305 -2.40 +1.23"]}, "primitive_cell_Å": ["3.1071 0.0000 0.0000", "-1.5536 2.6908 0.0000", "0.0000 0.0000 4.9789"], "supercell_matrix": [[-4, 0, 0], [1, -2, 2], [2, 5, 0]], "nearest_image_Å": 12.4}, "run_times": ["r²SCAN relaxation in VASP, with core levels and a triplet's single point (162 atoms): 460 s on 16 vCPUs (Intel Xeon).", "r²SCAN relaxation of the perfect cell in VASP, with core levels (160 atoms): 205 s on 16 vCPUs (AMD EPYC).", "r²SCAN single point in VASP, and its Bader charges in critic2, 2 runs (160 to 162 atoms): 245 to 308 s each on 16 vCPUs (AMD EPYC).", "r²SCAN single points without a core hole and with each, in VASP, from a semilocal warm-up, 3 runs (160 to 162 atoms): 252 to 612 s each on 16 vCPUs (AMD EPYC, Intel Xeon).", "HSE06 single point without a core hole, in VASP, from a semilocal warm-up, 2 runs (160 to 162 atoms): 516 to 627 s each on 16 vCPUs (AMD EPYC, Intel Xeon).", "HSE06 single point with a core hole, in VASP, from a semilocal warm-up, 4 runs (160 to 162 atoms): 383 to 660 s each on 16 vCPUs (AMD EPYC).", "PBEsol single points without a core hole and with each, in VASP, from a semilocal warm-up, 3 runs (160 to 162 atoms): 89 to 188 s each on 16 vCPUs (AMD EPYC, Intel Xeon).", "PBEsol single point without a core hole, in VASP, from a semilocal warm-up (160 atoms): 59 s on 16 vCPUs (Intel Xeon)."]}